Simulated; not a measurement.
{"formula": "CsBaAsS4", "space_group": "Pnma", "property": "spin–orbit splittings at the band edges", "method": {"name": "r²SCAN with spin–orbit coupling", "program": "dft", "known_error": "In our tests on 11 semiconductors with no atom heavier than tellurium, r²SCAN's split-off energies were typically 5% under the measured ones (in Carrier and Wei, arXiv:cond-mat/0403409), while its gaps are usually too narrow, and its spin splittings have had only one test against measurement (Sakano et al., arXiv:1205.3005)."}, "notes": ["The bands, and so the gap, were made self-consistent with spin–orbit coupling, with no atom moved.", "The crystal has an inversion, which with time reversal keeps every level twofold, so no band's spins are split.", "Coordinates of k are in the reciprocal axes of the conventional cell.", "The remaining notes are on the crystal's structure and ground state.", "The gap in r²SCAN+rVV10 is typically 20 to 30% too narrow, by our tests."], "values": {"r²SCAN_gap_without_the_coupling_eV": 2.0, "r²SCAN_gap_with_the_coupling_eV": 2.01, "valence_top_at": "near k = (0, 0, 0.33)", "conduction_bottom_at": "Γ", "valence_spin_splitting_meV": 0, "valence_spin_splitting_coefficient_α_eV_Å": 0, "conduction_spin_splitting_meV": 0, "conduction_spin_splitting_coefficient_α_eV_Å": 0}, "measured": ["Measured: band gap 2.91 eV (orthorhombic, TlEuPS4 type, powder, 300 K, UV-vis diffuse reflectance)."], "structure": {"cell": {"a": 11.857, "b": 6.909, "c": 10.041}, "sites": [["Cs", "4c", 0.0708, 0.25, 0.1327], ["Ba", "4c", 0.1521, 0.25, 0.6015], ["As", "4c", 0.329, 0.25, 0.8836], ["S", "4c", 0.4217, 0.25, 0.0693], ["S", "4c", 0.437, 0.25, 0.7094], ["S", "8d", 0.2249, 0.5063, 0.8693]], "relaxed_in": "r²SCAN+rVV10", "starting_structure": "a measured one from the Crystallography Open Database"}, "ground_state": {"method": "r²SCAN+rVV10", "program": "dft", "energy_above_hull_meV_per_atom": 0, "magnetic_order": "none"}, "notes_on_the_results": {"notes": ["Without the coupling, neither edge is a threefold level that lies clear of the other bands, so no split-off energy is given."]}, "run_times": {"this_property": ["r²SCAN single point (28 atoms, 12 k-points): 21 s on 4 vCPUs (AMD EPYC).", "r²SCAN single point (28 atoms, 54 k-points): 16 s on 16 vCPUs (AMD EPYC).", "r²SCAN single point with band energies, 2 runs (28 atoms, 12 k-points): 13 s (bands at 11 k-points) and 32 s (bands at 48 k-points) on 16 vCPUs (AMD EPYC).", "r²SCAN+SOC single point with band energies (28 atoms, 12 k-points, with a search for the band edges over many further k-points): 40 s on 16 vCPUs (AMD EPYC).", "Together these used 28 vCPU-minutes."]}}